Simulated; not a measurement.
{"formula": "SbTe3O8", "space_group": "Ia-3", "property": "magnetic ground state among collinear orders", "method": {"name": "r²SCAN", "program": "dft", "known_error": "On insulators without a U in our tests, it told rightly whether a magnet has a net moment or is an antiferromagnet in 124 of 135, missed measured ordered moments by 0.4 μB on average, and gave an order to 9 of 22 that really have none. Its competing phases and elements may have used any of our builds. Put on one zero, their energies agreed within 0.13 meV per atom in nine of ten, but about one magnetic run in fifty ended in another state."}, "notes": ["The moments are spins alone, and a site's is that within a sphere whose radius is about 0.4 of its atom's shortest bond.", "A label such as O1 counts that element's sites, in the structure's order.", "The values leave out spin–orbit coupling."], "caution": "Some of these results are doubtful; see the notes after them.", "structure": {"cell": {"a": 11.406}, "sites": [["Sb", "8a", 0, 0, 0], ["Te", "24d", 0.201, 0, 0.25], ["O", "16c", 0.1636, 0.1636, 0.1636], ["O", "48e", 0.0685, 0.1403, 0.597]], "relaxed_in": "r²SCAN", "starting_structure": "a calculated one from the Materials Project"}, "values": {"magnetic_order": "antiferromagnetic", "kind_of_order_is_decided_in_this_method": true, "net_moment_μB_per_formula_unit": 0.0, "site_moments_μB": {"Sb": [0.12, -0.12], "O1": [0.01, -0.01], "O2": [0.05, -0.05]}, "list_of_orders": [{"order": "the ground state's order (spins opposed in all of the Sb–Sb pairs at 5.70 Å)", "energy_meV_per_magnetic_atom": -20}, {"order": "spins opposed in 2/3 of the Sb–Sb pairs at 5.70 Å", "energy_meV_per_magnetic_atom": -7.3}, {"order": "parallel spins", "energy_meV_per_magnetic_atom": 0}, {"order": "spins opposed in 1/3 of the Sb–Sb pairs at 5.70 Å", "energy_meV_per_magnetic_atom": 1.9}]}, "ground_state": {"method": "r²SCAN", "program": "dft", "energy_above_hull_meV_per_atom": 74}, "notes_on_the_results": {"notes": ["By their coarse meshes of k-points, the list's energies can be several meV off.", "Spins are opposed in all of the Sb–Sb pairs at 5.70 Å and in none at 8.07 Å. Each spin is spread over several atoms or lies between them. The spin density's absolute value adds up to 0.76 μB per formula unit, and the moments within atomic spheres, without their signs, to 0.46. The state that counts as parallel spins has a net moment of 0.72 μB per formula unit.", "This is the lowest state found from ten collinear starts. The list's distances and energies, per Sb, are from rougher runs with fewer k-points, on the structure relaxed from parallel spins. With the full k-points, and relaxed only where that promised a gain, this state lies 23 meV per Sb below parallel spins. Relaxing this order promised next to no gain, so its structure is the one to which the parallel start relaxed. The list leaves out the starts that lost their opposed spins, or that were compared only on other k-points. In the list, the states at −7.3, 0 and +1.9 are metals.", "The ground state's band edges weren't searched for again with spin–orbit coupling, so its gap with that may be too wide.", "In r²SCAN, a gap as narrow as this crystal's is often half the real one, or less."]}}